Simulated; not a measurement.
{"material": "amorphous Ti₉₂Hf₈ oxide", "family": "optical oxide films and glasses", "design": {"base": "Ti", "second": "Hf", "second_percent": 8, "third": null, "third_percent": 0, "fourth": null, "fourth_percent": 0}, "nominal_atomic_percent": {"Hf": 2.67, "O": 66.67, "Ti": 30.67}, "method": "One cell of this glass, which learned potentials quenched from the melt and DFT then relaxed. One cell's values scatter about the glass's. Springs kept the hot anions from pairing. So fast a quench leaves more disorder than a real glass has, and the composition may really crystallise or unmix. VASP then calculated the cells in r²SCAN+rVV10 at one k-point, without spin. A cell counts as relaxed if no force is over 0.15 eV/Å. A learned potential proposes how the ions follow a strain or a field, and directions in which it slides are pinned. That can leave one cell's modulus a fifth too high. The moduli are Voigt's averages, an upper bound. Neighbours are counted within 1.32 times the cation's usual distance to its three nearest anions, and their means are over the cations. The mean bond length averages each kind of bond's median. The formation energy is from the elements' crystals and molecules, whose runs had their own cutoff and k-meshes, with no correction. The electrons' responses are plain r²SCAN's. The spectrum is of independent electrons on a finer mesh, with the empty bands raised by HSE06's shift. Tauc's line is fitted where α is 30,000 to 200,000 per cm, and no gap is given where it ends well below the cells' lowest transitions. The index is at 633 nm, from ε∞ in a finite field, with that spectrum's dispersion.", "check_against_measurements": {"summary": "Against measurements on dense films and bulk glasses of oxides and oxynitrides, this method's mean error, and its root-mean-square error in a change, were: density 1% low and 5% (45 cases); Young's modulus 18% low and 21% (29 cases); index 1% high and 3% (34 cases); dielectric constant κ 3% low and 37% (76 cases); Tauc gap 13% low and 23% (31 cases, and 1 with no value). Over amorphous materials of all sorts, they were 1% high and 2% for 50 bond lengths, and 1% high and 13% for 53 coordination numbers. No formation energy or thermal conductivity was compared.", "properties": {"density": {"bar": "met", "least_change_taken_as_resolved": "12%"}, "Young's modulus": {"bar": "missed, with an error in a change of 21% (23% among films), against a bar of 11% and 64% for predicting no change", "least_change_taken_as_resolved": "26%"}, "refractive index": {"bar": "missed, with an error in a change of 4.1% among films, against a bar of 3.5% and 19% for predicting no change", "least_change_taken_as_resolved": "7%"}, "dielectric constant κ": {"bar": "missed, with an error in a change of 37% (45% among films), against a bar of 15% and 90% for predicting no change", "least_change_taken_as_resolved": "57%"}, "Tauc gap": {"bar": "missed, with an error in a change of 23%, against a bar of 9% and 39% for predicting no change", "least_change_taken_as_resolved": "26%"}, "mean bond length": {"bar": "missed, with an error in a change of 2.7% among films, against a bar of 2% and 22% for predicting no change", "least_change_taken_as_resolved": "4%"}, "mean coordination number": {"bar": "missed, with an error in a change of 13% (15% among films), against a bar of 10% and 69% for predicting no change", "least_change_taken_as_resolved": "17%"}}}, "atoms_in_the_cell": {"Hf": 3, "O": 66, "Ti": 30}, "density_g_per_cm3": 4.488, "youngs_modulus_gpa": 112.398, "mean_coordination": 5.788, "mean_bond_length_angstrom": 1.967, "formation_energy_ev_per_atom": -3.325, "static_dielectric_constant": 28.787, "refractive_index": 2.404, "tauc_gap_ev": 3.926, "bulk_modulus_gpa": 119.755, "shear_modulus_gpa": 41.828, "electronic_dielectric_constant": 5.433, "hse06_gap_between_levels_at_gamma_ev": 3.865, "failures": [], "structure_from_the_learned_potential": {"cubic_cell_side_angstrom": 10.354, "positions_angstrom": {"Hf": [[1.568, 8.908, 3.19], [7.062, 7.516, 7.269], [6.656, 2.853, 8.163]], "O": [[5.844, 1.381, 6.971], [10.348, 3.199, 6.767], [8.628, 3.401, 8.897], [4.378, 2.385, 1.897], [0.48, 6.512, 8.706], [2.028, 7.979, 1.358], [5.19, 10.09, 4.763], [3.103, 1.481, 5.796], [6.194, 1.882, 3.773], [8.771, 8.309, 8.085], [3.21, 10.142, 7.736], [5.638, 7.871, 3.769], [0.612, 9.345, 7.203], [8.836, 5.73, 4.754], [0.705, 4.036, 9.059], [5.429, 6.634, 8.276], [4.025, 4.679, 0.686], [2.735, 4.424, 6.494], [0.972, 2.783, 2.125], [2.347, 2.558, 10.309], [9.076, 5.787, 10.339], [7.688, 6.361, 2.421], [0.559, 5.72, 3.07], [6.65, 4.304, 4.024], [6.556, 1.643, 9.953], [0.448, 10.349, 2.165], [1.339, 3.793, 4.571], [2.435, 0.164, 0.285], [4.529, 10.261, 9.704], [8.294, 1.148, 2.055], [3.505, 5.24, 8.742], [3.41, 4.82, 3.204], [1.039, 6.455, 5.847], [3.857, 6.341, 5.457], [9.144, 0.99, 7.678], [9.152, 2.854, 4.163], [2.647, 7.167, 3.649], [6.283, 4.418, 9.788], [7.621, 8.43, 5.594], [1.676, 1.711, 7.896], [7.795, 3.099, 6.395], [4.419, 3.191, 4.879], [3.416, 9.65, 2.62], [1.669, 5.655, 0.65], [10.268, 1.241, 10.049], [9.752, 7.857, 1.592], [2.843, 7.601, 7.593], [6.316, 9.072, 8.537], [0.518, 8.848, 9.739], [6.249, 6.131, 5.962], [5.758, 9.279, 1.179], [8.142, 0.546, 4.995], [3.929, 7.817, 9.864], [5.023, 8.376, 6.507], [0.598, 1.136, 5.465], [6.495, 3.628, 1.721], [10.244, 8.249, 4.116], [8.869, 4.052, 1.982], [8.252, 5.758, 7.475], [5.514, 4.084, 7.114], [8.325, 9.746, 10.315], [7.759, 8.974, 2.795], [6.56, 6.713, 0.361], [4.453, 2.508, 9.037], [4.524, 6.958, 1.654], [2.494, 9.232, 5.076]], "Ti": [[1.163, 1.378, 0.972], [7.445, 4.846, 5.568], [9.613, 9.68, 8.669], [4.316, 8.733, 8.246], [6.345, 7.666, 2.075], [4.47, 5.485, 7.037], [7.617, 5.111, 0.961], [5.152, 3.021, 0.436], [8.989, 9.885, 1.688], [4.211, 8.2, 4.892], [1.777, 2.913, 6.138], [2.229, 5.519, 4.857], [9.421, 6.829, 3.432], [1.139, 7.519, 7.312], [2.352, 4.389, 9.853], [4.974, 3.592, 3.302], [3.703, 9.207, 0.92], [0.02, 3.88, 3.118], [4.999, 1.476, 5.427], [0.504, 7.299, 0.28], [1.866, 0.101, 6.316], [6.996, 9.567, 4.459], [10.203, 2.398, 8.518], [6.443, 10.161, 10.014], [2.941, 6.139, 2.048], [4.906, 6.119, 10.039], [9.451, 5.163, 8.688], [3.163, 1.209, 9.102], [9.133, 1.791, 5.826], [7.656, 2.625, 2.984]]}}, "structure_relaxed_by_dft": {"cubic_cell_side_angstrom": 10.386, "positions_angstrom": {"Hf": [[1.578, 8.929, 3.204], [7.066, 7.549, 7.274], [6.695, 2.866, 8.186]], "O": [[5.867, 1.403, 6.976], [0.014, 3.177, 6.775], [8.672, 3.429, 8.905], [4.413, 2.429, 1.905], [0.466, 6.561, 8.737], [2.023, 7.993, 1.366], [5.226, 10.116, 4.77], [3.116, 1.476, 5.826], [6.239, 1.882, 3.787], [8.772, 8.364, 8.098], [3.234, 10.195, 7.767], [5.614, 7.88, 3.761], [0.637, 9.376, 7.267], [8.887, 5.697, 4.757], [0.707, 4.077, 9.055], [5.447, 6.64, 8.298], [4.033, 4.707, 0.684], [2.766, 4.418, 6.513], [0.953, 2.779, 2.146], [2.333, 2.569, 10.353], [9.087, 5.808, 10.372], [7.727, 6.41, 2.444], [0.609, 5.728, 3.098], [6.664, 4.312, 4.043], [6.588, 1.643, 9.957], [0.443, 10.355, 2.161], [1.353, 3.808, 4.6], [2.42, 0.156, 0.274], [4.538, 10.306, 9.757], [8.341, 1.16, 2.06], [3.51, 5.266, 8.761], [3.439, 4.863, 3.228], [1.056, 6.473, 5.862], [3.85, 6.368, 5.501], [9.182, 1.005, 7.713], [9.188, 2.84, 4.178], [2.661, 7.195, 3.66], [6.297, 4.413, 9.807], [7.635, 8.437, 5.587], [1.696, 1.727, 7.927], [7.835, 3.106, 6.413], [4.418, 3.18, 4.873], [3.41, 9.695, 2.612], [1.672, 5.667, 0.63], [10.303, 1.274, 10.089], [9.776, 7.857, 1.617], [2.834, 7.654, 7.621], [6.312, 9.082, 8.575], [0.46, 8.897, 9.818], [6.272, 6.148, 5.97], [5.766, 9.279, 1.165], [8.174, 0.545, 5.024], [3.948, 7.844, 9.879], [5.042, 8.397, 6.529], [0.608, 1.114, 5.492], [6.543, 3.632, 1.716], [10.279, 8.258, 4.122], [8.91, 4.111, 2.038], [8.273, 5.796, 7.497], [5.554, 4.089, 7.131], [8.33, 9.792, 10.348], [7.753, 9.028, 2.786], [6.551, 6.691, 0.405], [4.456, 2.517, 9.086], [4.5, 7.009, 1.642], [2.503, 9.251, 5.092]], "Ti": [[1.158, 1.372, 0.987], [7.473, 4.857, 5.588], [9.627, 9.723, 8.694], [4.313, 8.759, 8.26], [6.356, 7.692, 2.09], [4.491, 5.481, 7.056], [7.651, 5.132, 1.001], [5.188, 3.044, 0.423], [9.011, 9.914, 1.685], [4.216, 8.205, 4.913], [1.821, 2.908, 6.159], [2.238, 5.542, 4.858], [9.479, 6.821, 3.446], [1.128, 7.541, 7.325], [2.359, 4.392, 9.868], [4.991, 3.625, 3.315], [3.715, 9.227, 0.919], [0.036, 3.884, 3.163], [5.025, 1.472, 5.429], [0.495, 7.332, 0.293], [1.878, 0.093, 6.341], [7.035, 9.615, 4.47], [10.249, 2.418, 8.543], [6.447, 10.188, 10.035], [2.945, 6.156, 2.035], [4.908, 6.141, 10.057], [9.473, 5.204, 8.716], [3.169, 1.208, 9.147], [9.179, 1.802, 5.838], [7.685, 2.629, 2.988]]}}, "run_times": ["melt and quench on the learned potential PET-MAD-S 1.6 (with VASP's single points, to correct its pressure), 6 runs (99 to 102 atoms): 7,616 to 8,201 s each on 4 vCPUs (AMD EPYC).", "r²SCAN+rVV10 relaxation in VASP, 6 runs (99 to 102 atoms): 406 to 2,231 s each on 16 vCPUs (AMD EPYC).", "r²SCAN response to a field in VASP, 4 runs (99 to 102 atoms): 1,002 to 2,560 s each on 16 vCPUs (AMD EPYC, Intel Xeon).", "r²SCAN+rVV10 force constants in VASP, 4 runs (99 to 102 atoms): 682 to 906 s each on 16 vCPUs (AMD EPYC, Intel Xeon).", "r²SCAN+rVV10 elastic constants in VASP, 6 runs (99 to 102 atoms): 936 to 3,111 s each on 16 vCPUs (AMD EPYC, Intel Xeon).", "HSE06 levels in VASP, 4 runs (99 to 102 atoms): 179 to 318 s each on 16 vCPUs (AMD EPYC, Intel Xeon).", "r²SCAN optical spectrum in VASP, 4 runs (99 to 102 atoms): 873 to 1,108 s each on 16 vCPUs (AMD EPYC)."]}